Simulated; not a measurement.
{"formula": "Li2SeO4", "space_group": "R-3", "property": "band gap", "method": {"name": "HSE06, without phonons or spin–orbit coupling, but for the values that name the coupling", "program": "dft"}, "notes": ["HSE06's band edges were sought on its k-mesh, at points where the ground state's bands lie at or near their edges, and where its own levels pointed to a narrower gap. So a place that symmetry doesn't fix is usually taken from those bands, and is only rough.", "Coordinates of k are in the reciprocal axes of the conventional cell."], "structure": {"cell": {"a": 13.954, "c": 9.306}, "sites": [["Li", "18f", 0.0163, 0.2081, 0.0856], ["Li", "18f", 0.0196, 0.212, 0.4154], ["Se", "18f", 0.0147, 0.2126, 0.7503], ["O", "18f", 0.0039, 0.3244, 0.7486], ["O", "18f", 0.0786, 0.2086, 0.8967], ["O", "18f", 0.0812, 0.2094, 0.606], ["O", "18f", 0.1042, 0.215, 0.2501]], "relaxed_in": "r²SCAN", "starting_structure": "a measured one from the Crystallography Open Database"}, "values": {"band_gap_eV": 6.27, "gap_type": "indirect", "valence_top_at": "near k = (0, 0, 0.48)", "conduction_bottom_at": "Γ", "least_direct_gap_eV": 6.33, "least_direct_gap_at": "Γ", "band_gap_with_spin_orbit_eV": 6.27}, "ground_state": {"method": "r²SCAN", "program": "dft", "energy_above_hull_meV_per_atom": 0, "band_gap_eV": 4.93, "magnetic_order": "none"}, "notes_on_the_results": {"notes": ["Spin–orbit coupling doesn't change the gap in r²SCAN on this structure, and so is taken not to change HSE06's."], "on_the_method": {"known_error": "In our tests on 19 crystals other than halides to which it gave over 6 eV, HSE06 missed the measured gap, mostly an edge of absorption, by 0.65 eV on average, and was usually too narrow."}}, "run_times": {"this_property": ["HSE06 single point with band energies (42 atoms, 3×3×3 k-mesh, bands at 4 k-points): 67 s on 16 vCPUs (AMD EPYC).", "r²SCAN+SOC single point with band energies (42 atoms, 3×3×3 k-mesh, with a search for the band edges over many further k-points): 22 s on 16 vCPUs (AMD EPYC).", "Together these used 24 vCPU-minutes.", "Of these, the runs added for a study of the band edges with spin–orbit coupling (methods run: r²SCAN+SOC) used 5.9 vCPU-minutes.", "A calculation may also rest on runs that weren't added for it."]}}